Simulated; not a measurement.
{"formula": "Tl4TiS4", "space_group": "P2_1/c", "property": "spin–orbit splittings at the band edges", "method": {"name": "r²SCAN with spin–orbit coupling", "program": "dft", "known_error": "In our tests on 11 semiconductors with no atom heavier than tellurium, r²SCAN's split-off energies were typically 5% under the measured ones (in Carrier and Wei, arXiv:cond-mat/0403409), while its gaps are usually too narrow, and its spin splittings have had only one test against measurement (Sakano et al., arXiv:1205.3005)."}, "notes": ["The bands, and so the gap, were made self-consistent with spin–orbit coupling, with no atom moved.", "The crystal has an inversion, which with time reversal keeps every level twofold, so no band's spins are split.", "Coordinates of k are in the reciprocal axes of the conventional cell.", "The remaining notes are on the crystal's structure and ground state.", "The gap in r²SCAN+rVV10 is typically 20 to 30% too narrow, by our tests.", "With spin–orbit coupling a gap in r²SCAN+rVV10 is usually too narrow, so it needn't be nearer the real one than the gap without."], "caution": "The crystal's structure or ground state is in some doubt; see the notes after the results.", "values": {"r²SCAN_gap_without_the_coupling_eV": 2.52, "r²SCAN_gap_with_the_coupling_eV": 2.34, "valence_top_at": "near k = (0.17, 0.17, 0)", "conduction_bottom_at": "near k = (0, 0.25, 0)", "valence_spin_splitting_meV": 0, "valence_spin_splitting_coefficient_α_eV_Å": 0, "conduction_spin_splitting_meV": 0, "conduction_spin_splitting_coefficient_α_eV_Å": 0}, "structure": {"cell": {"a": 8.313, "b": 8.178, "c": 15.227, "beta": 104.56}, "sites": [["Tl", "4e", 0.0285, -0.0011, 0.1259], ["Tl", "4e", 0.1906, 0.6035, 0.1299], ["Tl", "4e", 0.3879, 0.2097, 0.8571], ["Tl", "4e", 0.4029, 0.1758, 0.1094], ["Ti", "4e", 0.2088, 0.6117, 0.8788], ["S", "4e", 0.0437, 0.1763, 0.7134], ["S", "4e", 0.1782, 0.1122, 0.4618], ["S", "4e", 0.2996, 0.6682, 0.466], ["S", "4e", 0.3903, 0.5541, 0.795]], "relaxed_in": "r²SCAN+rVV10", "starting_structure": "a calculated one from the Materials Project"}, "ground_state": {"method": "r²SCAN+rVV10", "program": "dft", "energy_above_hull_meV_per_atom": 0, "magnetic_order": "none"}, "notes_on_the_results": {"notes": ["Without the coupling, neither edge is a threefold level that lies clear of the other bands, so no split-off energy is given.", "The remaining notes are on the crystal's structure and ground state.", "The ground state's band edges weren't searched for again with spin–orbit coupling, so its gap with that may be too wide."]}, "run_times": {"this_property": ["r²SCAN single point (36 atoms, 12 k-points): 24 s on 4 vCPUs (AMD EPYC).", "r²SCAN single point (36 atoms, 48 k-points): 17 s on 16 vCPUs (AMD EPYC).", "r²SCAN single point with band energies, 2 runs (36 atoms, 12 k-points): 21 s (bands at 31 k-points) and 29 s (bands at 45 k-points) on 16 vCPUs (AMD EPYC).", "r²SCAN+SOC single point with band energies (36 atoms, 12 k-points, with a search for the band edges over many further k-points): 64 s on 16 vCPUs (AMD EPYC).", "Together these used 37 vCPU-minutes."]}}